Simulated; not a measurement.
{"formula": "Rb2PbSnCl6", "space_group": "P2_1/c", "property": "orbital make-up of the electronic states", "method": {"name": "r²SCAN+rVV10, with Löwdin's projections of the states", "program": "our DFT code", "known_error": "In our tests on 61 crystals, our DFT code and VASP agreed within 0.05 eV on a centre and 1 point on a share nine times in ten, but another choice of orbitals often changes a share by 10 to 60% of itself, and typically moves a centre by 0.1 eV, or by 0.3 for an early metal's d and 0.7 for a metal's p."}, "notes": ["Our DFT code projects the states on free atoms' orbitals, made orthogonal by Löwdin's method, and our own script averages over energy, so counts and shares are approximate.", "A shell's centre is the mean energy of the middle 80% of its filled states, over all its element's atoms, and its marks are the means around their 10% and 90% points. Its count includes its share of the bonds, so a formally empty shell has one too.", "Energies are from the valence-band top, and states are counted down to −17 eV. A shell may have gaps between its marks, so its centre is a mean and needn't be a level. Weight in a distant band can pull a mark far out, and the centre too.", "The shares of the highest filled and the lowest empty state are means over any states that are degenerate with them. Those within 0.3 eV can differ, since a flatter band nearby can outweigh that state.", "The rest of the states lies in shells that aren't named, such as most elements' outer s, or in no orbital, as between the atoms. Most metals' empty p shells aren't projected on, so their neighbours' counts and shares take in part of that weight.", "These states are calculated without spin–orbit coupling, which would split Pb 6p, Rb 4p and Sn 5p.", "The remaining notes are on the crystal's structure and ground state.", "Without spin–orbit coupling, the gap in r²SCAN+rVV10 of a halide of Tl or Pb is typically about 10% too narrow.", "With spin–orbit coupling a gap in r²SCAN+rVV10 is usually too narrow, so it needn't be nearer the real one than the gap without."], "values": {"filled_shells": {"Rb 4p": {"electrons_per_atom": 6.0, "centre_eV": -10.55, "lower_mark_eV": -10.6, "upper_mark_eV": -10.5}, "Pb 6s": {"electrons_per_atom": 2.0, "centre_eV": -7.25, "lower_mark_eV": -9.2, "upper_mark_eV": -1.9}, "Pb 6p": {"electrons_per_atom": 1.3, "centre_eV": null, "lower_mark_eV": null, "upper_mark_eV": -2.6}, "Sn 5s": {"electrons_per_atom": 1.9, "centre_eV": -5.14, "lower_mark_eV": -8.4, "upper_mark_eV": -0.8}, "Sn 5p": {"electrons_per_atom": 1.3, "centre_eV": null, "lower_mark_eV": null, "upper_mark_eV": -3.3}, "Cl 3p": {"electrons_per_atom": 5.6, "centre_eV": -3.17, "lower_mark_eV": -4.6, "upper_mark_eV": -2.3}}, "shares_within_0.3_eV_of_the_valence_band_top_percent": {"Cl 3p": 59, "Sn 5s": 25, "Pb 6s": 10, "Pb 6p": 2, "Sn 5p": 1, "the rest": 2}, "shares_within_0.3_eV_of_the_conduction_band_bottom_percent": {"Pb 6p": 41, "Sn 5p": 40, "Cl 3p": 5, "the rest": 13}, "shares_of_the_highest_filled_state_percent": {"Cl 3p": 62, "Sn 5s": 26, "Pb 6s": 11, "the rest": 1}, "shares_of_the_lowest_empty_state_percent": {"Pb 6p": 44, "Sn 5p": 42, "Cl 3p": 3, "the rest": 11}}, "structure": {"cell": {"a": 7.365, "b": 7.983, "c": 13.099, "beta": 124.07}, "sites": [["Rb", "4e", 0.28, 0.0811, 0.7503], ["Pb", "2a", 0, 0, 0], ["Sn", "2d", 0.5, 0, 0.5], ["Cl", "4e", 0.1502, 0.0271, 0.2529], ["Cl", "4e", 0.2393, 0.6923, 0.0512], ["Cl", "4e", 0.3691, 0.1971, 0.0519]], "relaxed_in": "r²SCAN+rVV10", "starting_structure": "a calculated one from the Alexandria database"}, "ground_state": {"method": "r²SCAN+rVV10", "program": "our DFT code", "energy_above_hull_meV_per_atom": 32, "magnetic_order": "none"}, "notes_on_the_results": {"notes": ["Part of Pb 6p lies far down, among the s bands, which pull its lower mark down to −15.5 eV, and can pull its centre too, which comes out at −5.86 eV, so neither is given as a value.", "Part of Sn 5p lies far down, among the s bands, which pull its lower mark down to −15.5 eV, and can pull its centre too, which comes out at −5.87 eV, so neither is given as a value.", "The highest energy at which Rb 4p holds most of the states is −10.46 eV, and the next band begins 1.75 eV above that."]}, "run_times": {"this_property": ["Our DFT code, r²SCAN+rVV10 single point with density of states (20 atoms, 48 k-points, 280-point k-mesh for the density of states): 98 s on 16 vCPUs (Intel Xeon)."]}}